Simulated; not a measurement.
{"formula": "Pt2GaSn", "space_group": "P2_1/m", "property": "plasma frequency and Fermi velocity", "method": {"name": "r²SCAN", "program": "The DFT code and BoltzTraP2 26.3.1", "known_error": "In our tests on 28 metals, its plasma frequencies missed the measured ones by 13% in the median and were mostly too high, most of all in the magnets Fe and FeSn, at 1.7 and 2.6 times the measured."}, "notes": ["BoltzTraP2 interpolated the bands from 2926 irreducible k-points. The sums over the Fermi surface are at 300 K, without spin–orbit coupling. The plasma frequency is Drude's, unscreened. All electrons are taken to have one mean free path λ, which isn't calculated. Correlations that make electrons heavier are left out."], "structure": {"cell": {"a": 4.042, "b": 5.49, "c": 6.61, "beta": 96.42}, "sites": [["Pt", "4f", 0.2052, 0.0014, 0.2214], ["Ga", "2e", 0.6793, 0.25, 0.0928], ["Sn", "2e", 0.2605, 0.25, 0.5855]], "relaxed_in": "r²SCAN", "starting_structure": "a calculated one from the Alexandria database"}, "values": {"plasma_frequency_eV": 6.55, "rms_fermi_velocity_1e5_m_per_s": 9.9, "resistivity_times_mean_free_path_1e-16_ohm_m2": 11.8, "lowest_plasma_frequency_eV": 5.43, "highest_plasma_frequency_eV": 7.56, "resistivity_times_mean_free_path_along_best_axis_1e-16_ohm_m2": 9.09, "resistivity_times_mean_free_path_along_worst_axis_1e-16_ohm_m2": 16.6}, "ground_state": {"method": "r²SCAN", "program": "dft", "energy_above_hull_meV_per_atom": 9, "magnetic_order": "none"}, "notes_on_the_results": {"notes": ["The plasma frequency is 7.56 eV at 17° from a, 6.48 at 17° from the normal to the ab plane and 5.43 along b, with a root mean square of 6.55. On their own k-mesh, these sums have 0.31 states per eV and atom at the Fermi level.", "The resistivity times λ is 9.09 × 10⁻¹⁶ Ω m² at 17° from a, 11.9 at 17° from the normal to the ab plane and 16.6 along b, with a harmonic mean of 11.8."]}, "run_times": {"this_property": ["r²SCAN single point with band energies, 8 runs (8 atoms, 300 k-points): from 10 s (bands at 399 k-points) to 30 s (bands at 1,065 k-points) on 16 vCPUs (AMD EPYC), summing to 2.6 min.", "BoltzTraP2, band interpolation and Boltzmann transport, 4 runs (8 atoms, 6 bands): from 13 s (399 irreducible k-points) to 43 s (2,926 irreducible k-points) on 4 vCPUs (Intel Xeon), summing to 85 s.", "Together these used 47 vCPU-minutes."]}}